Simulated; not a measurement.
{"formula": "CsAgRu2O8", "space_group": "R-3", "property": "Bader charges", "method": {"name": "r²SCAN, with Bader's analysis of the density", "program": "our DFT code", "known_error": "In our tests on over 100 crystals, our DFT code's and VASP's mean charges of an element differed by 0.01 e in the median, and by about 0.3 e at most, in perchlorates, where our DFT code's match a calculation with all the electrons."}, "notes": ["A Bader charge is not an oxidation state: in a salt it's usually smaller, and in an alloy it also counts how the atoms share the space.", "Our own script averages the atoms' charges, and gives any maximum of the density on a bond between two like atoms of a non-metal or metalloid to those atoms.", "Electrons between the atoms, as in an electride, count as an atom's unless the density has a maximum there.", "The remaining notes are on the crystal's structure and ground state.", "Without a U, r²SCAN can turn an insulating oxide or halide with moments into a metal.", "r²SCAN can give a metal moments that are too large, or that the real one lacks, and can choose the wrong order."], "caution": "The crystal's structure or ground state is in some doubt; see the notes after the results.", "values": {"mean_charges_e": {"Cs": 0.91, "Ag": 1.0, "Ru": 2.21, "O": -0.79}, "mean_basin_volumes_Å3": {"Cs": 34.7, "Ag": 16.1, "Ru": 12.3, "O": 17.0}}, "structure": {"cell": {"a": 5.435, "c": 24.863}, "sites": [["Cs", "3a", 0, 0, 0], ["Ag", "3b", 0, 0, 0.5], ["Ru", "6c", 0, 0, 0.2409], ["O", "6c", 0, 0, 0.3104], ["O", "18f", -0.0009, 0.3028, 0.2187]], "relaxed_in": "r²SCAN", "starting_structure": "a calculated one from the Alexandria database"}, "ground_state": {"method": "r²SCAN", "program": "our DFT code", "energy_above_hull_meV_per_atom": 32, "magnetic_order": "ferromagnetic", "kind_of_order_is_decided_in_this_method": false}, "notes_on_the_results": {"notes": ["The remaining notes are on the crystal's structure and ground state.", "The magnetic order is undecided, since the lowest states are too close to rank with confidence.", "The Ru ions lie on a symmetry axis and, by a rough count from the net moment, may have their d level partly filled. Uniform strains that split it led to no clearly lower state, but no run started from a Jahn–Teller distortion that alternates from ion to ion. So r²SCAN could have missed a gap that needs such a distortion, or an order of the orbitals or charges.", "The ground state leaves out spin–orbit coupling, which is strong on Ru, and can change or remove the moments, and with them the order and any gap."]}, "run_times": {"this_property": ["Our DFT code, r²SCAN single point with Bader charges (12 atoms, 500 k-points, spin-polarised): 62 s on 16 vCPUs (Intel Xeon)."]}}